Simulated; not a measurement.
{"formula": "BiCuOSe", "space_group": "P4/nmm", "property": "sound speeds, the Debye temperature, and rough estimates of the thermal conductivity", "method": {"name": "Christoffel's equation for sound, starting from the crystal as relaxed in MS2", "program": "VASP 6.6.1", "run_in": "MS2", "by_quantity": ["Debye temperature, longitudinal speed of sound, transverse speed of sound: MS2, from the elastic constants"], "in_general": "The elastic constants, from strained cells in the ground state's own method, give the speeds and the Debye temperature. Cahill's model gives the conductivity of a glass, and Slack's formula a rough one for the crystal, with no scattering calculated and the anharmonicity guessed from Poisson's ratio. In our test on 51 measured crystals, with r²SCAN's elastic constants, Slack's was typically off by a factor of 2.6, either way. The ground state's own program gives the stresses. Our own scripts fit the elastic constants to them, and apply the published formulas."}, "structure": {"origin_choice": 2, "cell": {"a": 3.896, "c": 8.923}, "sites": [["Bi", "2c", 0.25, 0.25, 0.3584], ["Cu", "2a", 0.75, 0.25, 0], ["O", "2b", 0.75, 0.25, 0.5], ["Se", "2c", 0.25, 0.25, 0.8269]], "relaxed_in": "MS2", "starting_structure": "a calculated one from the Materials Project"}, "values": {"longitudinal_sound_speed_of_a_polycrystal_in_km/s": 3.87, "shear_sound_speed_of_a_polycrystal_in_km/s": 1.98, "Debye_mean_of_the_sound_speeds_in_km/s": 2.2, "highest_sound_speed_in_any_direction_in_km/s": 4.2, "lowest_sound_speed_in_any_direction_in_km/s": 1.81, "acoustic_impedance_of_a_polycrystal_in_MRayl": 34.9, "Debye_temperature_from_the_elastic_constants_in_K": 255, "least_lattice_thermal_conductivity_at_300_K_by_Cahill's_model_in_W/(m_K)": 0.62, "lattice_thermal_conductivity_at_300_K_by_Slack's_formula_in_W/(m_K)": 2.7}, "notes_on_the_results": {"notes": ["Sound, from the elastic constants by VASP's MS2: in a polycrystal 3.87 km/s lengthwise and 1.98 in shear, from a bulk modulus of 87.8 GPa, a shear modulus of 35.3 GPa and a density of 9.01 g/cm³. Its acoustic impedance is 34.9 MRayl.", "The three waves' speeds in km/s are 4.15, 2.27 and 1.89 along a; 3.34, 1.89 and 1.89 along c. Over all directions they range from 1.81 to 4.20.", "Debye temperature: 255 K, from a mean speed of 2.20 km/s, which is over the single crystal's directions and weights the slowest waves most.", "Cahill's model gives 0.62 W/(m K) at 300 K for the conductivity that its lattice would have as a glass, which is roughly the least that it could have.", "Slack's formula gives 2.7 W/(m K) at 300 K, for 8 atoms in the primitive cell and a Grüneisen parameter of 1.92, which is only guessed from Poisson's ratio, 0.32. No scattering of phonons was calculated."]}, "run_times": {"this_calculation": ["The learned potential PET-OMat, finite-difference Hessian to precondition DFT's relaxation, 5 runs (8 atoms): 10 to 15 s each on 4 vCPUs (AMD EPYC), summing to 59 s.", "VASP, MS2 relaxation in a fixed cell for the elastic constants, 4 runs (8 atoms, 2,312 k-points): from 13 min (3 steps) to 28 min (4 steps) on 32 vCPUs, summing to 83 min.", "VASP, MS2 relaxation in a fixed cell for the elastic constants (8 atoms, 2,312 k-points, 2 steps): 7.2 min on 16 vCPUs (Intel Xeon).", "VASP, MS2 single point for the elastic constants (8 atoms, 2,312 k-points): 5.2 min on 16 vCPUs (AMD EPYC).", "Together these used 48 vCPU-hours."]}}